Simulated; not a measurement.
{"formula": "FeO(OH)", "space_group": "Cmc2_1", "property": "altermagnetism and spin splitting", "method": {"name": "r²SCAN+U+rVV10 (U = 2.5 eV on Fe)", "program": "dft", "known_error": "Its classing of a given order agreed with a second analysis for all 137 antiferromagnets in our tests, so it is as sure as the calculated order and structure."}, "notes": ["These values belong to the calculated collinear order, which may well not be the real one, and another order would have others.", "The remaining notes are on the crystal's structure and ground state.", "A real form can lie above another if it is made at high pressure or temperature. DFT can also misrank two forms, as r²SCAN puts rutile above anatase, and hcp Co above bcc.", "In our tests on oxides, the gap in r²SCAN with a U missed measured ones by 0.5 eV on average, and was about as often too wide as too narrow.", "r²SCAN+U+rVV10 can choose the wrong magnetic order, or give one to a crystal that really has none."], "caution": "The crystal's structure or ground state is in some doubt; see the notes after the results.", "values": {"is_altermagnet": false, "largest_spin_moment_within_a_sphere_μB": 3.97, "best_other_order_less_best_altermagnet_meV_per_magnetic_atom": -98}, "measured": ["Measured on FeO(OH) (α (goethite), Pnma): ordered moment 4 μB (for Fe).", "Measured on FeHO2 (Pnma): ordered moment 4.45 μB (for Fe, at 15 K, by neutron diffraction, on a powder)."], "structure": {"cell": {"a": 3.063, "b": 12.39, "c": 3.882}, "sites": [["Fe", "4a", 0, 0.1765, 0], ["O", "4a", 0, 0.2093, 0.4994], ["O", "4a", 0, 0.429, 0.5034], ["H", "4a", 0, 0.4821, 0.3098]], "relaxed_in": "r²SCAN+U+rVV10 (U = 2.5 eV on Fe)", "starting_structure": "a measured one from the Crystallography Open Database"}, "ground_state": {"method": "r²SCAN+U+rVV10", "program": "dft", "energy_above_hull_meV_per_atom": 31, "magnetic_order": "antiferromagnetic"}, "notes_on_the_results": {"notes": ["In the calculated order, spins are opposed in 1/3 of the Fe–Fe pairs at 3.07 Å and in all at 3.88 Å. The real crystal's pattern can be another.", "It isn't an altermagnet, since a translation takes one spin's atoms to the other's, which makes the two spins' bands the same at every k-point. Of the orders that were searched, the best altermagnet lies 98 meV per Fe higher. That compares the best order of each sort on the structure and k-points of the search's rougher runs, and so leaves out what each gains by relaxing.", "The remaining notes are on the crystal's structure and ground state.", "An atom of Fe has a shortest bond of 1.98 Å, against 1.81 in the starting structure. So it may have ended in a higher spin state than the real crystal's, and then the structure, moments and gap aren't the real one's.", "The crystal lies 31 meV per atom above another structure of this formula, a measured one (COD 2211652) in space group Pnma."]}}